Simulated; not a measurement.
{"formula": "SnTe", "space_group": "Pnma", "property": "point defect", "of": {"defect": "Sb on Sn's site"}, "method": {"name": "HSE06 supercell at one k-point, with the atoms held where r²SCAN+rVV10 left them after a search in PBEsol, and corrected for its size", "program": "VASP 6.6.1, with our DFT code for the band gap and the permittivities, and pydefect 0.10.1 for the correction", "known_error": "Twenty donors' levels were 0.13 eV from measured ones on average, but the eight deeper than 0.1 eV were 0.3 off and the worst 1.2."}, "notes": ["Charges from +1 to −3 were calculated, in a supercell of 48 atoms whose images lie 9.5 Å apart. There, at one mean-value k-point, away from Γ, VASP relaxed 20 defect structures with PBEsol, and then, with r²SCAN+rVV10, the best at each charge that the defect held. A relaxation stops, often at its first step in the second functional, once it is predicted to gain under 4 meV more in the first or 8 meV in the second, and that gain is counted. One that runs out of steps may have up to 50 meV left. The size correction (after Kumagai and Oba) uses a static permittivity of 26 to 54 by axis.", "Only the nearest neighbours are listed, so longer bonds may be left out.", "A shallow level's depth isn't the hybrid's own, since the model takes its mass and permittivity from the study in r²SCAN."], "caution": "The crystal's structure or ground state is in some doubt; see the notes after the results.", "structure": {"cell": {"a": 12.256, "b": 4.429, "c": 4.748}, "sites": [["Sn", "4c", 0.12, 0.25, 0.0922], ["Te", "4c", 0.358, 0.25, 0.0112]], "relaxed_in": "r²SCAN+rVV10", "starting_structure": "a calculated one from the Open Quantum Materials Database"}, "values": {"host_band_gap_eV": 0.47, "stable_charges": [1, 0], "transition_levels": [{"charges": "+1/0", "above_valence_band_eV": 0.47, "below_conduction_band_eV": 0.0, "kind": "shallow donor"}]}, "ground_state": {"method": "r²SCAN+rVV10", "program": "our DFT code", "energy_above_hull_meV_per_atom": 13, "magnetic_order": "none"}, "notes_on_the_results": {"notes": ["VASP then ran HSE06 on two of the defect's structures and on the perfect cell, with the atoms held. Those are the states that were stable in r²SCAN or might become so, and the hybrid hasn't tested any other charge. The valence-band top is the perfect cell's highest level, moved by r²SCAN's step from its k-point to the true top, and the gap of 0.5 eV is HSE06's by our DFT code. These values leave out spin–orbit coupling, which narrows the ground state's gap by 0.08 eV.", "As the Fermi level rises through the gap, the defect's charge goes from +1 to 0. (+1/0) is shallow: no deeper state of its electron was found, and a hydrogen-like model with a calculated band mass of 0.19 free-electron masses binds it by under 0.01 eV. No negative state was found to be stable in the gap.", "Counting from the valence-band top, the study from r²SCAN+rVV10's energies, in the same gap, has (+1/0) shallow, under 0.01 eV from the conduction-band bottom by a hydrogen-like model.", "At a charge of +1, it has 5 Te at 2.82 to 3.57 Å, where Sn had 5 Te at 2.94 to 3.55 Å.", "The remaining notes are on the crystal's structure and ground state.", "The crystal lies 13 meV per atom above another structure of this formula, a measured one (COD 4031692) in space group Fm-3m.", "In r²SCAN+rVV10, a gap as narrow as this crystal's is often half the real one, or less."]}, "run_times": {"this_property": ["Our DFT code, r²SCAN single point, 2 runs (8 atoms): 8 s (40 k-points) and 15 s (168 k-points) on 4 vCPUs (AMD EPYC).", "Our DFT code, r²SCAN single point with band energies (8 atoms, 100 k-points, bands at 121 k-points): 8 s on 16 vCPUs (AMD EPYC).", "Our DFT code, r²SCAN single point with band energies, 4 runs (8 atoms): from 10 s (72 k-points, bands at 4 k-points) to 14 s (100 k-points, bands at 10 k-points) on 4 vCPUs, summing to 48 s.", "Our DFT code, HSE06 single point with band energies (8 atoms, 72 k-points, bands at 8 k-points): 3.0 min on 16 vCPUs (AMD EPYC).", "Our DFT code, r²SCAN DFPT Γ-point phonons, permittivity and Born charges with their ground state (8 atoms, 168 k-points, further k-points of its own for the field's response): 1.7 min on 16 vCPUs (AMD EPYC).", "pydefect, finite-size charge corrections, 22 runs: 2 to 4 s each on 4 vCPUs, summing to 60 s.", "Its runs, timed or not, include those on the perfect crystal, and the semilocal search for the defect's structures."]}}